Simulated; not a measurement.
{"series": "CH3CH2C(C)O*, on the clean faces of conductors", "what_changes": "the face", "about": "These values are gathered from the members' own records, and the series may have further members that aren't given here. A pair of members is compared in the methods that have both. The methods disagree on it if two put it in opposite orders, each by more than any stated margin, and it's otherwise too close to tell if one is within that margin. Signs are counted likewise. A percentage is null where the mean size is within the margin. Agreement between methods doesn't show that they're right.", "quantities": [{"quantity": "the energy of 4 CH4(g) + H2O(g) → CH3CH2C(C)O* + 6.5 H2(g), in eV", "methods_and_checks": ["Plane-wave PAW DFT. rev-vdW-DF2 made the structures and vibrations, from starts that learned potentials proposed, and r²SCAN+rVV10, optB88-vdW and RPBE are single points on those structures. optB88-vdW is close kin to rev-vdW-DF2, so their agreement shows little, and RPBE has no dispersion, so it binds large fragments too weakly. A star marks what is adsorbed. Each fragment is alone in its cell on a clean face, where a film that grows is crowded and rough. Energies are electronic, with no zero-point energy unless they say so. Against 9 binding energies of H, O and small molecules on Ru, Rh and Ir, derived from measurements, the mean absolute error was 0.33 eV (29% of the mean size) in rev-vdW-DF2, 0.49 (43%) in r²SCAN+rVV10, 0.33 (29%) in optB88-vdW and 0.29 (25%) in RPBE. In rev-vdW-DF2, all of them were too strong. RPBE's error is mostly that of NH₃ and two alkanes, which it binds too weakly or not at all. In rev-vdW-DF2, 7 differences between them of over 0.2 eV (0.61 on average) were 25% off, and 100% had the right sign. So rev-vdW-DF2 missed our pass mark (0.2 eV and 25%, with differences under 50% off and 85% right in sign). Trends between faces are barely tested. No measured case had a halogen, a precursor or a large ligand, or was on Mo or a compound."], "members": [{"member": "Mo(321)", "rev-vdW-DF2": 1.64, "r²SCAN+rVV10": 1.92, "optB88-vdW": 1.62, "RPBE": 3.19}, {"member": "Ru(10-15)", "rev-vdW-DF2": 2.16, "r²SCAN+rVV10": 2.39, "optB88-vdW": 2.19, "RPBE": 4.0}], "agreement": {"margin": 0.05, "all methods but RPBE": {"on_each_member's_sign": {"agree": 2, "disagree": 0}, "on_each_pair's_order": {"agree": 1, "disagree": 0}}, "all methods": {"on_each_member's_sign": {"agree": 2, "disagree": 0}, "on_each_pair's_order": {"agree": 1, "disagree": 0}}, "r²SCAN+rVV10 against rev-vdW-DF2": {"on_each_member's_sign": {"agree": 2, "disagree": 0}, "on_each_pair's_order": {"agree": 1, "disagree": 0}, "mean_difference": 0.255, "mean_absolute_difference_as_percent_of_the_mean_size": 13.4, "mean_absolute_difference_in_changes_between_members_as_percent_of_their_mean_size": 9.6}, "optB88-vdW against rev-vdW-DF2": {"on_each_member's_sign": {"agree": 2, "disagree": 0}, "on_each_pair's_order": {"agree": 1, "disagree": 0}, "mean_difference": 0.005, "mean_absolute_difference_as_percent_of_the_mean_size": 1.3, "mean_absolute_difference_in_changes_between_members_as_percent_of_their_mean_size": 9.6}, "RPBE against rev-vdW-DF2": {"on_each_member's_sign": {"agree": 2, "disagree": 0}, "on_each_pair's_order": {"agree": 1, "disagree": 0}, "mean_difference": 1.69, "mean_absolute_difference_as_percent_of_the_mean_size": 89.2, "mean_absolute_difference_in_changes_between_members_as_percent_of_their_mean_size": 55.8}}}]}